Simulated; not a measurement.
{"formula": "ScCrTaO6", "space_group": "P4_2nm", "property": "magnetic ordering temperature, exchange couplings and magnons", "method": {"name": "r²SCAN+U (U = 1 eV on Cr) fit to collinear orders' energies, with a classical Monte Carlo", "program": "The DFT code and UppASD 6.0.2", "known_error": "On oxides and fluorides with a U it was mostly too low, and came within a quarter of the measured ordering temperature for 7 of 9 in our first test but only 1 of 11 in a second, where it gave 0.1 to 2 times the measured one, and it was far too high for a ferromagnetic iodide."}, "notes": ["The couplings are from the energies of collinear orders, with the relaxed crystal held. 14 runs were made, in cells of up to 36 atoms. The k-meshes have 50 to 100 points.", "The Curie–Weiss temperature is much rougher than an ordering temperature, and can have the wrong sign where couplings compete.", "A coupling's neighbours are the number of such pairs that an atom of its first site has, on average.", "With the same couplings, quantum spins S would have mean-field and Curie–Weiss temperatures (S + 1)/S times as large as these classical ones.", "With a U the couplings and magnons may still be too strong. Classical spins order too low, which can hide that in the temperature.", "The values leave out spin–orbit coupling.", "The remaining notes are on the crystal's structure and ground state.", "r²SCAN+U can choose the wrong magnetic order, or give one to a crystal that really has none."], "structure": {"cell": {"a": 4.648, "c": 9.184}, "sites": [["Sc", "2a", 0, 0, 0], ["Cr", "2a", 0, 0, 0.3294], ["Ta", "2a", 0, 0, 0.662], ["O", "4c", 0.1865, 0.1865, 0.4927], ["O", "4c", 0.2002, 0.2002, 0.1752], ["O", "4c", 0.2104, 0.2104, 0.8201]], "relaxed_in": "r²SCAN+U (U = 1 eV on Cr)", "starting_structure": "a calculated one from the Alexandria database"}, "values": {"curie_temperature_K": 37, "mean_field_temperature_K": 48, "curie_weiss_temperature_K": 48, "model_keeps_the_order": true, "magnon_bandwidth_meV": 21, "spin_wave_stiffness_meV_Å2": 54, "exchange_stiffness_pJ_per_m": 0.43, "mean_spins_with_what_they_induce_μB": {"Cr": 2.0}, "chief_couplings": [{"pair": "Cr–Cr", "distance_Å": 4.65, "neighbours": 4, "J_meV": 1.91}, {"pair": "Cr–Cr", "distance_Å": 5.65, "neighbours": 4, "J_meV": 0.77}, {"pair": "Cr–Cr", "distance_Å": 5.65, "neighbours": 4, "J_meV": 0.33}, {"pair": "Cr–Cr", "distance_Å": 6.57, "neighbours": 2, "J_meV": 0.21}]}, "ground_state": {"method": "r²SCAN+U", "program": "dft", "energy_above_hull_meV_per_atom": 84, "magnetic_order": "ferromagnetic"}, "notes_on_the_results": {"notes": ["They are fitted to E = −Σ J e·e over pairs of unit vectors, so a positive J favours parallel spins. There are 5 couplings, out to 9.2 Å, which take in those of longer bonds. Of the couplings, 1 is too small to tell from none, and taken as none. The fit has no separate term for 3 bonds within that reach, the shortest at 6.57 Å, so their couplings are either missing or taken in by others. The fit misses the energies by 0.01 meV per spin, where those energies span 11 meV per spin.", "All of one atom's couplings add up to: Cr +12.5 meV.", "In the model this order is stable against every small turn, so no spiral, canting or other order lies lower.", "The magnons are from linear spin-wave theory without anisotropy. Their stiffness is the geometric mean of three principal values that run from 47 to 58 meV Å².", "The remaining notes are on the crystal's structure and ground state.", "In our tests on oxides of tetravalent or pentavalent Cr, so narrow a gap in r²SCAN with a U was typically a quarter of HSE06's. So it may be several times too narrow, though the only one that we could set against measurement was too wide."]}, "run_times": {"this_property": ["r²SCAN+U single point, 2 runs (18 atoms, 100 k-points, spin-polarised): 32 to 43 s each on 4 vCPUs (AMD EPYC).", "r²SCAN+U single point, 12 runs (36 atoms, spin-polarised): from 21 s (75 k-points) to 66 s (60 k-points) on 16 vCPUs (AMD EPYC), summing to 6.7 min.", "UppASD, classical Heisenberg Monte Carlo temperature scan with the model's ground state and spin waves (2 spins and 14 couplings per cell, supercells of some thousands of spins): 25 s on 16 vCPUs (AMD EPYC).", "Together these used 2.0 vCPU-hours."]}}